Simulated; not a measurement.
{"formula": "C4H4O4N2", "space_group": "P2_1/c", "property": "relaxed structure and formation energy", "method": {"name": "r²SCAN+rVV10", "program": "dft", "known_error": "On molecular and organic crystals with hydrogen in our tests, none with a Hubbard U, it put 14 formation energies 0.1 eV per atom below their measured enthalpies, and made volumes 5% too small, on average. Its competing phases and elements may have used any of our builds. Put on one zero, their energies agreed within 0.13 meV per atom in nine of ten, but about one magnetic run in fifty ended in another state."}, "notes": ["The hull is built from a list of measured and predicted phases of these elements, in the same method. Most of those were relaxed by a learned potential and then loosely by DFT, which in a few left the potential's cell as it was.", "The formation energy leaves out zero-point energy, which matters with so much hydrogen.", "The cohesive energy is relative to free atoms, and not to free molecules.", "An organic compound can lie far above the hull and still keep, since its bonds change only over high barriers.", "A label such as C1 counts that element's sites, in the structure's order.", "The formation energy is relative to graphite, H₂ molecules, O₂ molecules and N₂ molecules.", "Our list of phases has no other structure of this formula, so none was compared.", "In a crystal of molecules, the gap in r²SCAN+rVV10 was typically 35 to 45% narrower than by G₀W₀ in our tests."], "caution": "Some of these results are doubtful; see the notes after them.", "structure": {"cell": {"a": 3.586, "b": 10.123, "c": 7.745, "beta": 100.23}, "sites": [["C", "4e", 0.0485, 0.0562, 0.0557], ["C", "4e", 0.2857, 0.0441, 0.2096], ["H", "4e", 0.0684, 0.6524, 0.4856], ["H", "4e", 0.4195, 0.5456, 0.7653], ["O", "4e", 0.2448, 0.2338, 0.771], ["O", "4e", 0.3595, 0.6436, 0.0535], ["N", "4e", 0.3939, 0.1592, 0.3155]], "relaxed_in": "r²SCAN+rVV10", "before_relaxation": {"source": "a measured one from the Crystallography Open Database", "space_group": "P2_1/c", "cell": {"a": 3.831, "b": 10.343, "c": 7.953, "beta": 102.52}, "sites": [["C", "4e", 0.0581, 0.0555, 0.0542], ["C", "4e", 0.2789, 0.0449, 0.2039], ["H", "4e", 0.026, 0.6395, 0.485], ["H", "4e", 0.384, 0.5282, 0.755], ["O", "4e", 0.2636, 0.2373, 0.7613], ["O", "4e", 0.364, 0.6429, 0.0656], ["N", "4e", 0.3981, 0.1586, 0.3069]]}}, "values": {"formation_energy_eV_per_atom": -0.094, "energy_above_hull_meV_per_atom": 704, "cohesive_energy_eV_per_atom": 4.46, "band_gap_eV": 2.1, "gap_is_direct": true, "least_direct_gap_eV": 2.1, "density_g_per_cm3": 1.73, "volume_Å3_per_atom": 9.88, "magnetic_order": "none", "dimensions_of_bonding": 0, "is_polar": false, "nearest_neighbours_Å": {"C–H": 1.08, "O–N": 1.23}, "neighbours": {"C1": "1 H at 1.09 Å and 2 C at 1.34 and 1.43 Å (C–C–C 121°)", "C2": "1 H at 1.08 Å, 1 C at 1.34 Å and 1 N at 1.44 Å (C–C–N 120°)", "H1 and H2": "1 C at 1.08 to 1.09 Å", "O1 and O2": "1 N at 1.23 Å", "N": "2 O at 1.23 Å (124° apart) and 1 C at 1.44 Å"}, "lowest_mixture_of_other_formulas": [{"formula": "C3H3O3N3", "space_group": "C2/c", "share_of_atoms": 0.429, "formation_energy_eV_per_atom": -0.711, "structure_is_from": "the Materials Project"}, {"formula": "NH4HCO3", "space_group": "Pccn", "share_of_atoms": 0.357, "formation_energy_eV_per_atom": -0.965, "structure_is_from": "the Materials Project"}, {"formula": "CO2", "space_group": "Pa-3", "share_of_atoms": 0.107, "formation_energy_eV_per_atom": -1.384, "structure_is_from": "the Materials Project"}, {"formula": "C", "share_of_atoms": 0.107}], "energy_above_that_mixture_meV_per_atom": 704}, "measured": ["Measured at an unlisted temperature: a = 3.831 Å, b = 10.343 Å, c = 7.953 Å and β = 102.52° (CrystEngComm, 2017; COD 7227841). The relaxed volume is 10.1% smaller. In the measured cell, the relaxed fractional coordinates put every atom but H within 0.13 Å of its measured place, and every H within 0.23 Å. A measured place of H is often rough, above all where it was found with X-rays, which hardly see H and put it too near the atom that it is bonded to.", "Measured: volume 10.99 Å³/atom (296 K, diffraction)."], "notes_on_the_results": {"notes": ["DFT reaches this structure both by itself and after a learned potential has taken the relaxation's first steps. No distortion of lower symmetry was looked for, except any that an order of spins or orbitals brings, so the crystal may be unstable against one.", "Its volume ends 10% smaller and its cell's a ends 6% shorter than in the measured structure from which it began. The calculation leaves out thermal and zero-point expansion.", "The strongest bonds, judged by their lengths, form separate C₄H₄O₄N₂ groups, and the shortest contact between those is H–O at 2.30 Å. Between atoms other than H it is O–O at 3.02 Å.", "No moments survive from a start with parallel spins.", "The band gap is direct, at Γ."]}, "run_times": {"relaxation_and_ground_state": ["r²SCAN+rVV10 single point, 2 runs (28 atoms, 36 k-points, spin-polarised): 4 to 7 s each on 16 vCPUs (AMD EPYC).", "r²SCAN+rVV10 relaxation, 5 runs (28 atoms): from 6 s (48 k-points, 2 steps) to 14 s (36 k-points, 13 steps) on 16 vCPUs (AMD EPYC), summing to 54 s.", "r²SCAN+rVV10 single point with band energies, 2 runs (28 atoms, 48 k-points): 6 s (bands at 5 k-points) and 10 s (bands at 104 k-points) on 16 vCPUs (AMD EPYC).", "Together these used 22 vCPU-minutes."]}}